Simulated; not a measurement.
{"title": "C in place of Ge, by its depth in H-covered Ge(111)", "sort": "surface segregation", "process": "epitaxy on Ge from the vapour, or its doping, pretreatment or contamination", "equation": "C (deep) + Ge (shallow) → C (shallow) + Ge (deep)", "surface": "H-covered Ge(111): unreconstructed. Each dangling bond bears H.", "series": [{"series": "surface segregation, as the crystal changes (dopant: C; face: (111); cover: H)", "what_changes": "the crystal", "here": "Ge"}, {"series": "surface segregation, as the face changes (dopant: C; crystal: Ge; cover: H)", "what_changes": "the face", "here": "(111)"}, {"series": "surface segregation, as the dopant changes (crystal: Ge; face: (111); cover: H)", "what_changes": "the dopant", "here": "C"}], "method": {"slab": "The slab has 12 atomic layers, and was built at the bulk's r²SCAN+rVV10 lattice constants. Its lowest two layers are held, as is the underside's ending of H. The top's reconstruction and cover were chosen, and weren't tested against others. The dopant was relaxed from the lattice's sites. No other form, such as an interstitial, was searched for. For this record DFT relaxed all but the 27 held atoms of the slab's 126 (Ge₁₀₇CH₁₈), in a periodic cell of 12.00 by 12.00 Å at 120° (1.25 nm²) that is 32.5 Å high.", "dft": "Plane-wave PAW DFT in our DFT code, with a cutoff of 510 eV (around which the plane waves fade out), a 2×2 mesh of k-points shifted from Γ by 0.5 and 0.5 of a step, Gaussian smearing of 0.02 eV and a dipole correction. Structures were converged on r²SCAN+rVV10's own forces, to 0.03 eV/Å unless a doubt says otherwise, by our optimiser, in which a learned potential only chooses the next point. Each energy is then a single point with a search for lower electronic states, magnetic ones included. The values in HSE06-D3(BJ), rev-vdW-DF2 and RPBE are such single points on r²SCAN+rVV10's structures, and not those methods' own minima or saddles. RPBE has no dispersion term, so can put a state that dispersion binds, as it does a large adsorbed molecule, far too high.", "search": "Each slab was relaxed by DFT from the built lattice, with no search for rebuilt forms, so a lower form may exist."}, "known_errors": ["This sort of step missed our check against measurements. Against 6 measured segregation enthalpies on Si(001) and Ge(001), r²SCAN+rVV10 was off by 0.29 eV on average (53% of their mean size), and too low in 4. On the same structures the error was 0.30 eV (53%) in HSE06-D3(BJ), 0.26 eV (47%) in rev-vdW-DF2, 0.28 eV (51%) in RPBE. Of 9 differences over 0.3 eV between those cases, r²SCAN+rVV10 had the right sign in 8, and was off by 0.39 eV (72%) on average. The references are all one laboratory's, from growth that may not have reached equilibrium, and no compound was checked.", "On our structures, mostly of non-metals, VASP's single points repeated 133 of r²SCAN+rVV10's barriers to 0.008 eV on average (1% of their mean size), and 159 reaction energies to 0.012 eV (1%). A finer k-mesh moved such values by under 0.01 eV on average (under 1%), and by 0.17 eV at most.", "Segregation energies can depend more on the k-mesh than that average, where the dopant gives a carrier. A dopant can also give its carrier to the surface's own states, and its energy then needn't have levelled off by the deep reference's layer.", "Energies are electronic ones, extrapolated to no smearing, with no zero-point, thermal or entropy terms and no spin–orbit coupling. They hold for this slab and coverage, and the slab's size wasn't varied for this case."], "values": [{"quantity": "segregation energy to the top atomic layer", "definition": "The neutral slab's energy with the C atom there, less that with it in the eighth atomic layer, so it's negative where the shallower site is favoured. There is one C atom to 125 Å² of the face, so neither state is the dilute bulk's. In a covered site the C atom starts bonded to that site's H.", "eV": {"r²SCAN+rVV10": -1.23, "HSE06-D3(BJ)": -1.34, "rev-vdW-DF2": -1.2, "RPBE": -1.32}, "agreement": "The slab's 3 methods with dispersion agree on the sign, and span 0.14 eV, or 11% of r²SCAN+rVV10's value. RPBE, without dispersion, has the same sign as r²SCAN+rVV10."}, {"quantity": "segregation energy to the second atomic layer", "definition": "As for the value before, at this site.", "eV": {"r²SCAN+rVV10": -0.54, "HSE06-D3(BJ)": -0.62, "rev-vdW-DF2": -0.51, "RPBE": -0.51}, "agreement": "The slab's 3 methods with dispersion agree on the sign, and span 0.11 eV, or 20% of r²SCAN+rVV10's value. RPBE, without dispersion, has the same sign as r²SCAN+rVV10."}, {"quantity": "segregation energy to the third atomic layer", "definition": "As for the value before, at this site.", "eV": {"r²SCAN+rVV10": -0.26, "HSE06-D3(BJ)": -0.27, "rev-vdW-DF2": -0.26, "RPBE": -0.26}, "agreement": "The slab's 3 methods with dispersion agree on the sign, and span 0.01 eV, or 4% of r²SCAN+rVV10's value. RPBE, without dispersion, has the same sign as r²SCAN+rVV10."}, {"quantity": "segregation energy to the fourth atomic layer", "definition": "As for the value before, at this site.", "eV": {"r²SCAN+rVV10": -0.06, "HSE06-D3(BJ)": -0.07, "rev-vdW-DF2": -0.05, "RPBE": -0.05}, "agreement": "The slab's 3 methods with dispersion agree on the sign, and span 0.02 eV. RPBE, without dispersion, has the same sign as r²SCAN+rVV10."}], "states": {"about": "All of these are r²SCAN+rVV10's, unless a key names another method. An atom's number is its place in the cell, and a bonded neighbour is any atom within about 1.3 times the sum of the covalent radii, which at a saddle can be a mere contact. Bader's charges are left out where their basins were doubtful, and on a slab with covalent bonds between like atoms, where their signs can mislead. Löwdin's are on another scale, and are too positive by the electrons that their orbitals miss, as their mean shows. A slab's gap and edges are those of the whole thin slab at its k-points, surface states and underside included, so they aren't the material's own. Those points omit Γ, so they can overstate even the slab's gap, and serve only to compare states. The dipole is the whole cell's, and is positive where its positive end is on top.", "each": [{"state": "C in the top atomic layer", "formula": "Ge₁₀₇CH₁₈", "forms_relaxed_by_dft": 1, "bonded_neighbours_Å": {"C5": "H125 1.10, Ge18 2.08, Ge14 2.08, Ge17 2.09"}, "loewdin_charges_e": {"C5": -0.65, "mean of all atoms": 0.03}, "gap_eV": {"r²SCAN+rVV10": 0.96, "HSE06-D3(BJ)": 1.34}, "band_edges_from_the_vacuum_eV": {"r²SCAN+rVV10": {"highest_filled": -4.5, "lowest_empty": -3.54}, "HSE06-D3(BJ)": {"highest_filled": -4.65, "lowest_empty": -3.32}}, "dipole_e_Å": 0.05, "positions_Å": "C5 2.02 5.76 24.35; Ge14 2.02 3.74 23.83; Ge17 0.27 6.77 23.83; Ge18 3.77 6.77 23.83; H125 2.02 5.76 25.45"}, {"state": "C in the second atomic layer", "formula": "Ge₁₀₇CH₁₈", "forms_relaxed_by_dft": 1, "bonded_neighbours_Å": {"C14": "Ge23 2.02, Ge5 2.08, Ge1 2.08, Ge2 2.08"}, "loewdin_charges_e": {"C14": -0.65, "mean of all atoms": 0.03}, "gap_eV": {"r²SCAN+rVV10": 0.89, "HSE06-D3(BJ)": 1.27}, "band_edges_from_the_vacuum_eV": {"r²SCAN+rVV10": {"highest_filled": -4.53, "lowest_empty": -3.64}, "HSE06-D3(BJ)": {"highest_filled": -4.68, "lowest_empty": -3.41}}, "dipole_e_Å": 0.03, "positions_Å": "Ge1 0.35 2.49 24.38; Ge2 3.69 2.49 24.38; Ge5 2.02 5.38 24.38; C14 2.02 3.45 23.60; Ge23 2.02 3.45 21.57"}, {"state": "C in the third atomic layer", "formula": "Ge₁₀₇CH₁₈", "forms_relaxed_by_dft": 1, "bonded_neighbours_Å": {"C23": "Ge14 2.02, Ge28 2.11, Ge32 2.11, Ge31 2.11"}, "loewdin_charges_e": {"C23": -0.63, "mean of all atoms": 0.03}, "gap_eV": {"r²SCAN+rVV10": 0.89, "HSE06-D3(BJ)": 1.26}, "band_edges_from_the_vacuum_eV": {"r²SCAN+rVV10": {"highest_filled": -4.58, "lowest_empty": -3.69}, "HSE06-D3(BJ)": {"highest_filled": -4.73, "lowest_empty": -3.47}}, "dipole_e_Å": 0.0, "positions_Å": "Ge14 2.02 3.45 23.29; C23 2.02 3.45 21.27; Ge28 2.02 1.44 20.63; Ge31 0.27 4.46 20.63; Ge32 3.76 4.46 20.63"}, {"state": "C in the fourth atomic layer", "formula": "Ge₁₀₇CH₁₈", "forms_relaxed_by_dft": 1, "bonded_neighbours_Å": {"C31": "Ge40 2.08, Ge22 2.12, Ge26 2.12, Ge23 2.12"}, "loewdin_charges_e": {"C31": -0.61, "mean of all atoms": 0.03}, "gap_eV": {"r²SCAN+rVV10": 0.86, "HSE06-D3(BJ)": 1.24}, "band_edges_from_the_vacuum_eV": {"r²SCAN+rVV10": {"highest_filled": -4.56, "lowest_empty": -3.7}, "HSE06-D3(BJ)": {"highest_filled": -4.72, "lowest_empty": -3.48}}, "dipole_e_Å": 0.01, "positions_Å": "Ge22 -1.71 3.61 21.22; Ge23 1.75 3.61 21.22; Ge26 0.02 6.61 21.22; C31 0.01 4.61 20.52; Ge40 0.01 4.61 18.44"}, {"state": "C in the eighth atomic layer", "formula": "Ge₁₀₇CH₁₈", "forms_relaxed_by_dft": 1, "bonded_neighbours_Å": {"C68": "Ge77 2.10, Ge55 2.12, Ge59 2.12, Ge56 2.13"}, "loewdin_charges_e": {"C68": -0.61, "mean of all atoms": 0.03}, "gap_eV": {"r²SCAN+rVV10": 0.85, "HSE06-D3(BJ)": 1.22}, "band_edges_from_the_vacuum_eV": {"r²SCAN+rVV10": {"highest_filled": -4.57, "lowest_empty": -3.73}, "HSE06-D3(BJ)": {"highest_filled": -4.73, "lowest_empty": -3.51}}, "dipole_e_Å": 0.02, "positions_Å": "Ge55 0.28 2.46 14.69; Ge56 3.74 2.46 14.70; Ge59 2.01 5.46 14.69; C68 2.00 3.46 13.98; Ge77 2.00 3.46 11.88"}]}, "run_times": ["r²SCAN+rVV10 relaxation in our DFT code, with the learned potential PET-MAD choosing the steps, 5 runs (126 atoms): 285 to 530 s each on 16 vCPUs (AMD EPYC 9755, Intel Xeon).", "r²SCAN+rVV10 single point in our DFT code, with a search for lower electronic states, 5 runs (126 atoms): 288 to 957 s each on 16 vCPUs (AMD EPYC, Intel Xeon).", "rev-vdW-DF2 single point in our DFT code, with a search for lower electronic states, 5 runs (126 atoms): 239 to 329 s each on 16 vCPUs (AMD EPYC).", "RPBE single point in our DFT code, with a search for lower electronic states, 5 runs (126 atoms): 194 to 318 s each on 16 vCPUs (AMD EPYC, Intel Xeon).", "HSE06-D3(BJ) single point in our DFT code, with a search for lower electronic states, 5 runs (126 atoms): 1,340 to 2,092 s each on 32 vCPUs (AMD EPYC 9755, Intel Xeon)."]}